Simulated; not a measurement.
{"conductor": "IrAl (CsCl type)", "fault": "antiphase boundary on (3 1 0), with the vector 1/2[1 -1 1]", "series": ["Planar faults in IrAl (CsCl type)", "The antiphase boundary on (3 1 0), with the vector 1/2[1 -1 1], in CsCl type conductors"], "method_of_the_energies": "Plane-wave PAW DFT in our DFT code, at 0 K, without vibrations or spin–orbit coupling. The periodic cell has 76 atoms, and two faults about 18 Å apart, which an inversion makes alike. r²SCAN relaxed its atoms (to 0.015 eV/Å, on a coarser mesh, and without the program's test for saddles) and its third vector. The energies are single points on a mesh of 424 k-points in the whole zone, in 2 layers along the normal, with a Gaussian smearing of 0.15 eV extrapolated to none, and with the search for lower electronic states on. Those in PBEsol and RPBE are on r²SCAN's structures, scaled evenly to each method's own bulk volume. The plane waves fade out smoothly around 570 eV in r²SCAN, 450 eV in PBEsol and 450 eV in RPBE. The fault's energy is the excess over the perfect crystal, on the same k-points in the plane, so that much of their error cancels.", "method_of_the_resistance": "Landauer transmission at zero bias between two semi-infinite perfect crystals, from plane-wave PAW DFT in our DFT code, in r²SCAN, PBEsol, LAK (the meta-GGA of Lebeda, Aschebrock and Kümmel) and PBEsol+SOC (with spin–orbit coupling), all on one structure. The junction's potential comes from a slab of 104 atoms, with about 15 Å or more of each crystal, k-points that span 38 Å or more, a Gaussian smearing of 0.1 eV and no search for lower electronic states. The program then solved that slab again with Fermi–Dirac occupations at 300 K, on k-points that it chose for an error of 2% in the resistance (1120 inequivalent ones in r²SCAN, where the table of runs counts the first run's). Each crystal's potential comes from a bulk run of its own. The plane waves fade out smoothly around 570 eV in r²SCAN, 330 eV in PBEsol, 570 eV in LAK and 330 eV in PBEsol+SOC. The conductance per area, G, is averaged over the electrons' energies at 300 K, with the atoms at rest, and is summed over 1,099 inequivalent k-points in r²SCAN, which the program refined. With G₁ and G₂ the perfect crystals' ballistic conductances, the specific resistance is 1/G − (1/G₁ + 1/G₂)/2, a formula that takes the arriving electrons' directions to be randomised. 1 fΩ m² is 10⁻¹⁵ Ω m². The junction is one fault of the periodic cell, cut midway to the next on each side, and not relaxed again.", "structure_found_by": "The crystal above a plane was moved by the vector. r²SCAN relaxed that from a shaken start, in its smallest repeat. So it's the sharp fault, with no search for a wider or rebuilt one.", "tests": "For four faults in Cu, Ru and NiAl, a cell about 1.5 times as long, on finer meshes, changed the energy by under 1% and the resistance by under 3%. On 15 ordered grain boundaries in 11 conductors, 25 Å of each crystal in the slab changed the resistance by at most 0.5%. As a second code, SIESTA with TBtrans repeated 21 of our smaller general boundaries and faults in PBEsol, on the same structures and by the same formula. Of those, 9 had guests, and all were drawn at random. Our DFT code's whole resistance differed from SIESTA's by a median 0.9%, and by at most 19%.", "lab_check": "We found no usable measurement of the resistance of a boundary or fault in such a compound. On elemental metals' clean boundaries this method missed its lab check, as in earlier studies, since real polycrystals resisted up to several times as much. These energies haven't been compared with measurements.", "geometry": {"r²SCAN_lattice_constants_A": [2.994, 2.994, 2.994], "further_slide_as_it_relaxed_A": 0.0}, "energy_J_m2": {"r²SCAN": 2.119, "PBEsol": 2.004, "RPBE": 1.824}, "resistance": {"r²SCAN": {"specific_resistance_fOhm_m2": 3.38, "conductance_per_fOhm_m2": 0.1529, "perfect_crystal's_ballistic_conductance_per_fOhm_m2": 0.317, "percent_of_channels_reflected": 51.7, "program's_estimate_of_the_k_sum's_error_in_the_conductance_percent": 1.8}, "PBEsol": {"specific_resistance_fOhm_m2": 3.13, "conductance_per_fOhm_m2": 0.1633, "perfect_crystal's_ballistic_conductance_per_fOhm_m2": 0.334, "percent_of_channels_reflected": 51.2, "program's_estimate_of_the_k_sum's_error_in_the_conductance_percent": 1.3}, "LAK": {"specific_resistance_fOhm_m2": 4.16, "conductance_per_fOhm_m2": 0.1305, "perfect_crystal's_ballistic_conductance_per_fOhm_m2": 0.285, "percent_of_channels_reflected": 54.2, "program's_estimate_of_the_k_sum's_error_in_the_conductance_percent": 1.2}, "PBEsol+SOC": {"specific_resistance_fOhm_m2": 4.63, "conductance_per_fOhm_m2": 0.1281, "perfect_crystal's_ballistic_conductance_per_fOhm_m2": 0.315, "percent_of_channels_reflected": 59.3, "program's_estimate_of_the_k_sum's_error_in_the_conductance_percent": 1.6}}, "its_range_across_methods_as_percent_of_their_mean": 39.1, "resistivity_that_one_such_fault_across_a_line_every_10_nm_would_add_uOhm_cm": {"r²SCAN": 33.8, "PBEsol": 31.3, "LAK": 41.6, "PBEsol+SOC": 46.3}, "copper_by_the_same_methods": {"of": "the mean of six asymmetric high-angle grain boundaries", "specific_resistance_fOhm_m2": {"r²SCAN": 0.185, "PBEsol": 0.184, "LAK": 0.19}, "this_one's_over_that": {"r²SCAN": 18, "PBEsol": 17, "LAK": 22}}, "the_fault": {"about": "In r²SCAN, against the perfect crystal with as many atoms. An atom is disturbed if its dozen or so nearest neighbours lie, as a root mean square, over 0.26 Å from their places on either side, where one of the wrong element counts as missing.", "repeat's_area_A2": 28.3, "excess_volume_A3_per_A2": 0.27, "disturbed_atoms_per_nm2": 42.3, "thickness_of_their_layer_A": 5.1, "change_in_pairs_within_2.79_A_per_nm2": {"Al–Al": 14.1, "Al–Ir": -42.3, "Ir–Ir": 7.1}, "shortest_distances_A": {"Al–Al": {"here": 2.77, "in_the_bulk": 2.99}, "Al–Ir": {"here": 2.47, "in_the_bulk": 2.59}, "Ir–Ir": {"here": 2.78, "in_the_bulk": 2.99}}, "roomiest_hole's_distance_to_its_atoms_A": {"here": 1.81, "in_the_bulk": 1.67}}, "structure": {"repeat_in_the_plane_A": [[2.9936, 0.0, 0.0], [0.0, 9.4666, 0.0]], "lower_crystal": {"fills_the_heights_below_A": -0.473, "vectors_A": [[-2.9936, 0.0, 0.0], [0.0, -9.4666, 0.0], [0.0, 2.84, 0.9467]], "atoms_A": [["Ir", 2.994, 3.787, -1.893], ["Al", 1.497, 4.733, 0.0]]}, "atoms_between_A": [["Al", 1.497, 4.733, 0.0], ["Ir", 0.0, 0.0, 0.0], ["Al", 1.497, 7.579, 0.951], ["Ir", 0.0, 2.83, 0.951], ["Ir", 0.0, 5.668, 1.878], ["Al", 1.497, 0.943, 1.915], ["Ir", 0.0, 8.525, 2.831], ["Al", 1.497, 3.758, 2.847], ["Al", 1.496, 6.6, 3.759], ["Ir", 0.0, 1.873, 3.843], ["Ir", 0.0, 4.698, 4.707], ["Al", 1.496, 0.018, 4.799], ["Ir", 0.0, 7.563, 5.583], ["Al", 1.496, 2.802, 5.779], ["Al", 1.496, 5.637, 6.588], ["Ir", -0.001, 0.847, 6.867], ["Al", 1.496, 8.353, 7.519], ["Ir", -0.001, 3.789, 7.586], ["Ir", -0.001, 6.565, 8.343], ["Al", 1.496, 2.038, 8.619], ["Al", 0.0, 9.337, 9.632], ["Ir", 1.497, 4.826, 9.91], ["Ir", 1.497, 7.592, 10.674], ["Al", 0.0, 3.036, 10.728], ["Ir", 1.497, 1.073, 11.373], ["Al", 0.0, 5.746, 11.669], ["Al", 0.0, 8.586, 12.475], ["Ir", 1.497, 3.82, 12.668], ["Al", 0.0, 1.898, 13.45], ["Ir", 1.497, 6.688, 13.548], ["Ir", 1.497, 0.045, 14.411], ["Al", 0.0, 4.784, 14.494], ["Al", 0.0, 7.626, 15.408], ["Ir", 1.496, 2.859, 15.421], ["Al", 0.0, 0.974, 16.338], ["Ir", 1.496, 5.716, 16.374], ["Al", -0.001, 3.804, 17.301], ["Ir", 1.496, 8.553, 17.304], ["Al", -0.001, 6.65, 18.253], ["Ir", 1.496, 1.916, 18.253]], "upper_crystal": {"fills_the_heights_above_A": 18.727, "vectors_A": [[-2.9936, 0.0, 0.0], [0.0, -9.4666, 0.0], [0.0, 2.84, 0.9467]], "atoms_A": [["Ir", 1.496, 5.703, 16.36], ["Al", -0.001, 6.65, 18.253]]}}, "run_times": ["r²SCAN relaxation of the bulk, in our DFT code (2 atoms): 7 s on 16 vCPUs (AMD EPYC).", "r²SCAN relaxation of the faulted cell, in our DFT code (76 atoms): 230 s on 16 vCPUs (Intel Xeon).", "r²SCAN single points of the grains' perfect crystals, in our DFT code, 2 runs (2 atoms): 36 to 193 s each on 16 vCPUs (Intel Xeon).", "r²SCAN single point of the bicrystal, in our DFT code (76 atoms): 60 s on one H100.", "PBEsol relaxation of the bulk, in our DFT code (2 atoms): 7 s on one H200.", "PBEsol single point of the bicrystal, in our DFT code (76 atoms): 32 s on one H100.", "PBEsol single points of the grains' perfect crystals, in our DFT code (2 atoms): 114 s on 16 vCPUs (Intel Xeon 6975P-C).", "RPBE relaxation of the bulk, in our DFT code (2 atoms): 13 s on one H200.", "RPBE single point of the bicrystal, in our DFT code (76 atoms): 33 s on one H100.", "RPBE single points of the grains' perfect crystals, in our DFT code (2 atoms): 113 s on 16 vCPUs (Intel Xeon 6975P-C).", "r²SCAN transmission in our DFT code (104 atoms): 3,904 s on one H100.", "PBEsol transmission in our DFT code (104 atoms): 958 s on one H100.", "LAK transmission in our DFT code (104 atoms): 4,547 s on one H100.", "PBEsol+SOC transmission in our DFT code (104 atoms): 5,201 s on one H100."]}